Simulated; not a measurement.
{"formula": "C12H18Mn3N4O18", "space_group": "P-1", "property": "band gap and magnetic moments under pressure", "method": {"name": "r²SCAN+U+rVV10 (U = 1.7 eV on Mn), from cells of slightly less and more volume with the shape and atoms relaxed, at 0 K", "program": "dft", "known_error": "In our tests of r²SCAN on nine mostly stiff crystals without moments, the gap's dE/d ln V was on average 1.0 eV from the measured one and its dE/dP 7 meV per GPa, though a soft crystal's error per GPa can be many times that, and those tests say nothing of a magnet's slopes."}, "notes": ["Its molecules, chains or layers are only weakly bound to one another, so the modulus, and any slope per GPa, is rough.", "The remaining notes are on the crystal's structure and ground state.", "In our tests on oxides of divalent Mn or Ni, the gap in r²SCAN with a U was mostly too narrow, by up to 1.8 eV.", "r²SCAN+U+rVV10 can choose the wrong magnetic order, or give one to a crystal that really has none."], "caution": "The crystal's structure or ground state is in some doubt; see the notes after the results.", "structure": {"cell": {"a": 7.04, "b": 9.218, "c": 9.324, "alpha": 111.84, "beta": 109.05, "gamma": 99.14}, "sites": [["N", "2i", 0.1083, 0.187, 0.267], ["N", "2i", 0.1066, 0.2727, 0.54], ["H", "2i", 0.2812, 0.6894, 0.276], ["H", "2i", 0.3191, 0.8472, 0.4427], ["H", "2i", 0.3182, 0.876, 0.9518], ["H", "2i", 0.3159, 0.5999, 0.4971], ["H", "2i", 0.3078, 0.9902, 0.6675], ["H", "2i", 0.4208, 0.0232, 0.1388], ["H", "2i", 0.4929, 0.2714, 0.9786], ["H", "2i", 0.5326, 1.057, 0.6779], ["H", "2i", 0.4614, 0.6267, 0.1141], ["Mn", "1a", 0, 0, 0], ["Mn", "2i", 0.0927, 0.2495, 0.7736], ["C", "2i", 0.0556, 0.1522, 0.3814], ["C", "2i", 0.1956, 0.3436, 0.306], ["C", "2i", 0.1972, 0.4283, 0.5776], ["C", "2i", 0.2214, 0.3727, 0.1629], ["C", "2i", 0.2462, 0.4723, 0.4637], ["C", "2i", 0.2362, 0.5567, 0.7526], ["O", "2i", 0.0505, 0.9937, 0.6638], ["O", "2i", 0.1228, 0.2509, 0.0153], ["O", "2i", 0.163, 0.5062, 0.8384], ["O", "2i", 0.2526, 0.7952, 0.3156], ["O", "2i", 0.3052, 0.979, 0.0257], ["O", "2i", 0.3385, 0.7027, 0.8001], ["O", "2i", 0.3328, 0.5107, 0.1978], ["O", "2i", 0.4264, 0.9559, 0.6493], ["O", "2i", 0.4339, 0.2807, 0.8734]], "relaxed_in": "r²SCAN+U+rVV10 (U = 1.7 eV on Mn)", "starting_structure": "a measured one from the Crystallography Open Database"}, "values": {"gap_slope_with_pressure_meV_per_GPa": -189, "gap_slope_with_log_volume_eV": 5.55, "least_direct_gap_slope_with_log_volume_eV": 4.56, "log_moment_slope_with_log_volume": 0.01, "hydrostatic_bulk_modulus_GPa": 29.4}, "ground_state": {"method": "r²SCAN+U+rVV10", "program": "dft", "energy_above_hull_meV_per_atom": 115, "band_gap_eV": 1.43, "magnetic_order": "ferrimagnetic", "kind_of_order_is_decided_in_this_method": false}, "notes_on_the_results": {"notes": ["With 2% less and more volume (steps of 0.02 in ln V), and the shape and atoms relaxed, in the same magnetic order, the pressure changes by +0.62 and −0.55 GPa, which is a bulk modulus of 29.4 GPa. Each 1% of volume changes a by 0.57%, b by 0.43% and c by 0.11%, and the angles too.", "The r²SCAN+U+rVV10 gap changes by −115 meV when squeezed and by +107 meV when stretched, so dE/d ln V is 5.55 eV and dE/dP is −188.6 meV per GPa.", "The least direct gap changes by −94 meV when squeezed and by +88 meV when stretched, so its dE/d ln V is 4.56 eV and its dE/dP is −155.1 meV per GPa.", "The integral of the spin density's size, which is 0.27 μB per atom, changes by −0.03% when squeezed and by +0.03% when stretched, so d ln m/d ln V is 0.01. The net moment doesn't change.", "The remaining notes are on the crystal's structure and ground state.", "Its volume ends 7% smaller and its cell's a ends 6% shorter than in the measured structure from which it began. The calculation leaves out thermal and zero-point expansion.", "The magnetic order is undecided, since the lowest states are too close to rank with confidence.", "The gap depends on the order: in r²SCAN+U+rVV10 and on the same k-points, another state, with opposed spins and no net moment, has a gap that is 0.09 eV wider."]}, "run_times": {"this_property": ["r²SCAN+U+rVV10 relaxation in a fixed cell, 9 runs (55 atoms, 80 k-points, spin-polarised): from 90 s (5 steps) to 3.2 min (8 steps) on 16 vCPUs (AMD EPYC), summing to 22 min.", "r²SCAN+U+rVV10 single point with band energies, 3 runs (55 atoms, 80 k-points, spin-polarised): from 58 s (bands at 55 k-points) to 73 s (bands at 67 k-points) on 16 vCPUs (AMD EPYC), summing to 3.1 min.", "Together these used 6.7 vCPU-hours."]}}